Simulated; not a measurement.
{"material": "amorphous SiO₂/largely crystalline HfO₂ with an oxide layer of 50% Ba and 50% Li", "family": "dipole layers between amorphous silica and largely crystalline hafnia", "design": {"dopant": "Li", "codopant": "Ba", "share": 50}, "added_cations_1e14_per_cm2": {"Ba": 3.63, "Li": 3.63}, "method": "Learned potentials made this structure. NEP89 quenched the two films, and PET-MAD relaxed them, and then, with every mass set to 25 u, melted the middle of the stack at 5000 K, held it at 3200 K for 4.5 ps, cooled it to 1400 K in 9 ps and then to 100 K, and relaxed it. r²SCAN at 500 eV (PAW, Γ point, dipole correction) then relaxed it for up to 12 steps, towards 0.12 eV/Å. Atoms tagged 0 stayed where the potentials put them, and those tagged 2 moved as one body. The undoped stacks' and crystalline oxides' values were calculated beforehand in the DFT code, with the same PAW files. A threshold shift is the vacuum step of a blank, which is the same stack with a layer of HfO₂, less this stack's.", "check_against_measurements": "This method missed its check: for six elements, differences between mean shifts were 0.32 V off, where 0.25 was allowed and predicting no change gives 0.44. That supports a large change's direction, and not its size. The other quantities are unchecked. No measured shift was compared for Ba. No measured shift was compared for Li.", "limits": "There is no silicon channel, gate metal or fixed charge, and the layer was put at the interface by hand. The potentials have no explicit long-range electrostatics. PET-MAD's energies favour large dipoles more than r²SCAN's do, so it probably exaggerates differences between layers. The slab's free faces can set its gap. The melt's height is fixed by an assumed volume for each oxide, which the added thickness mostly repeats.", "note": "This is one small glass. Its step scatters from glass to glass by 0.6 to 1.2 V, depending on the layer, so only the mean of many is a prediction. A state's shares are as the DFT code divides it among the atoms, and another division would give other shares.", "zero_of_the_shifts": "The blank only adds HfO₂ to HfO₂, which should shift nothing, yet its vacuum step lies 0.26 ± 0.05 V from that of the stack with no layer, for an unknown cause. So the zero of these shifts is unsure by about that much, and those from the blank were mostly more negative than the measured ones.", "threshold_shift_of_all_cells_V": {"mean": -1.158, "standard_error": 0.077, "cells": 126, "mean_from_the_stack_with_no_layer": -0.893}, "r2SCAN": {"vacuum_step_hafnia_less_silica_eV": -0.964, "slab_gap_eV": 3.378, "highest_filled_state_shares": {"O": 0.84, "Si": 0.0, "Hf": 0.0, "Li": 0.04, "Ba": 0.12}, "lowest_empty_state_shares": {"O": 0.39, "Si": 0.0, "Hf": 0.61, "Li": 0.0, "Ba": 0.0}, "threshold_shift_V": -0.09, "largest_force_left_eV_per_angstrom": 0.118, "dopants": {"Ba": {"effective_coordination_number": 4.72, "oxygen_bond_angstrom": 2.67, "share_of_its_oxygens_on_Si": 0.44, "share_of_its_oxygens_on_Hf": 0.61}, "Li": {"effective_coordination_number": 3.04, "oxygen_bond_angstrom": 1.93, "share_of_its_oxygens_on_Si": 0.08, "share_of_its_oxygens_on_Hf": 0.83}}, "Si_O_Si_bridges": 45, "oxygens_on_one_Si": 6, "O_O_bonds": 0}, "structure_from_the_learned_potentials": {"cell_angstrom": [10.5, 10.5, 28.0], "elements": "O Si O O O Si Si Si Si O O Si O O Si O O Si O O O Si O O O O O Si Si Si O O O O O Si O Si O Si O O O Si Si O O O Si Si O O Si O Si O O O O O O Si O O Si O O O O O O Si Hf O O Hf O Hf O Hf O O Hf O Hf O O O O O Hf Hf Hf O O Hf O O O Hf O Hf O Hf O O O O Hf Hf Hf Hf O Hf O O O Hf O O O O O Hf O Hf O O O O Hf O O O O Hf O O O O O Hf O O Li O O Ba Li Ba O Ba O Ba O Li Li O", "tags": "00010110100001111010110111100011010001011100000110011110100001100101011122221121112222111111222122112222111122111222211221212211111221112122221111111111111111", "positions_angstrom": [[9.705, 2.914, 5.118], [5.353, 4.503, 6.529], [2.316, 9.972, 5.643], [5.826, 3.842, 10.484], [0.91, 6.389, 7.459], [9.124, 8.867, 14.016], [6.158, 0.233, 11.239], [0.956, 6.766, 5.86], [2.491, 7.48, 11.266], [6.154, 0.969, 7.725], [7.594, 1.298, 5.557], [10.492, 2.656, 8.269], [0.578, 3.699, 7.173], [8.247, 8.426, 10.163], [4.64, 2.739, 10.68], [1.753, 7.377, 9.833], [2.052, 10.27, 10.28], [9.18, 1.547, 5.895], [5.454, 10.161, 9.902], [6.654, 5.392, 6.15], [2.599, 5.958, 11.857], [4.481, 8.953, 12.616], [1.204, 1.643, 8.647], [3.46, 10.235, 12.617], [0.65, 4.376, 11.46], [5.442, 1.672, 11.677], [8.56, 4.122, 11.764], [7.882, 5.614, 7.155], [3.874, 9.891, 6.18], [2.011, 6.292, 8.645], [1.633, 8.523, 12.185], [6.654, 6.249, 9.923], [5.508, 2.968, 6.012], [2.214, 4.875, 9.411], [10.183, 0.298, 5.546], [0.75, 9.684, 6.109], [4.953, 0.424, 5.477], [8.094, 6.97, 9.494], [9.308, 1.839, 7.494], [2.188, 4.606, 11.031], [10.031, 10.348, 9.971], [3.304, 3.427, 11.334], [0.666, 5.363, 5.037], [6.073, 1.426, 6.159], [3.725, 6.947, 6.342], [9.153, 5.271, 6.311], [5.13, 4.514, 8.15], [9.333, 6.0, 10.031], [9.659, 4.485, 10.702], [10.303, 4.247, 5.852], [4.221, 5.457, 5.885], [9.856, 3.392, 9.524], [0.917, 0.079, 9.132], [9.259, 6.564, 18.248], [6.305, 4.79, 9.263], [3.804, 10.355, 7.744], [1.056, 0.741, 12.674], [2.442, 7.147, 5.406], [4.506, 8.368, 6.105], [0.769, 9.697, 7.742], [0.193, 8.203, 5.643], [8.871, 9.744, 10.921], [7.73, 0.441, 10.994], [7.91, 7.113, 7.806], [4.909, 0.551, 8.694], [4.025, 8.017, 11.355], [7.689, 4.542, 8.377], [4.279, 1.912, 9.352], [3.37, 6.848, 7.938], [5.934, 9.63, 12.379], [9.429, 10.106, 15.072], [1.935, 10.183, 11.944], [0.861, 6.56, 22.525], [0.852, 2.558, 20.957], [0.86, 5.084, 21.141], [4.358, 1.306, 22.537], [7.708, 8.948, 17.181], [6.091, 10.433, 17.482], [2.61, 5.41, 22.957], [0.824, 2.082, 18.753], [7.771, 3.991, 17.456], [0.536, 8.788, 17.047], [6.108, 3.97, 21.431], [6.11, 0.158, 22.964], [0.857, 1.303, 22.537], [7.856, 10.337, 21.143], [10.044, 7.571, 14.191], [2.592, 3.784, 19.284], [9.509, 4.316, 15.494], [9.768, 3.789, 19.248], [5.914, 5.05, 17.591], [4.285, 2.268, 18.829], [7.859, 6.559, 22.528], [4.355, 7.807, 20.949], [0.858, 10.338, 21.135], [7.824, 2.391, 18.815], [2.607, 2.6, 22.911], [7.854, 2.56, 20.951], [9.566, 8.992, 19.258], [9.547, 10.282, 17.148], [6.111, 7.849, 22.905], [7.858, 1.308, 22.535], [4.36, 10.334, 21.148], [2.608, 3.968, 21.435], [6.134, 1.288, 19.07], [4.51, 8.126, 13.998], [1.169, 5.987, 17.886], [4.457, 3.578, 17.151], [6.108, 9.221, 21.433], [9.608, 9.224, 21.421], [9.754, 4.777, 17.347], [2.659, 4.66, 17.148], [7.604, 8.26, 14.191], [4.359, 6.554, 22.532], [2.602, 7.852, 22.902], [9.601, 2.604, 22.913], [7.854, 7.809, 20.942], [0.689, 7.798, 18.674], [4.347, 0.916, 17.284], [9.61, 5.415, 22.955], [4.358, 5.083, 21.142], [3.995, 6.064, 17.834], [9.609, 7.855, 22.892], [4.465, 7.74, 18.805], [4.355, 2.556, 20.952], [2.607, 9.22, 21.427], [6.263, 6.532, 18.912], [0.92, 3.495, 17.258], [2.589, 8.588, 19.123], [6.075, 9.086, 19.302], [7.823, 7.819, 18.827], [9.61, 0.16, 22.953], [6.109, 5.408, 22.956], [6.344, 6.303, 16.056], [4.828, 8.654, 17.091], [6.027, 8.264, 15.377], [2.604, 0.158, 22.956], [6.017, 3.78, 19.316], [7.858, 5.087, 21.14], [0.861, 7.809, 20.939], [6.106, 2.601, 22.906], [9.607, 3.972, 21.436], [9.505, 1.167, 18.94], [7.8, 1.197, 17.079], [7.834, 2.978, 15.748], [0.651, 0.954, 16.989], [9.238, 9.41, 12.441], [0.314, 2.163, 14.592], [7.308, 2.933, 12.412], [1.846, 7.387, 14.893], [6.875, 3.149, 14.206], [4.888, 1.965, 14.69], [2.551, 1.184, 19.106], [8.041, 5.578, 13.874], [6.02, 10.266, 15.457], [2.706, 10.401, 17.75], [1.03, 4.823, 19.355], [2.474, 4.958, 15.299]]}, "structure_after_r2SCAN": {"cell_angstrom": [10.5, 10.5, 28.0], "elements": "O Si O O O Si Si Si Si O O Si O O Si O O Si O O O Si O O O O O Si Si Si O O O O O Si O Si O Si O O O Si Si O O O Si Si O O Si O Si O O O O O O Si O O Si O O O O O O Si Hf O O Hf O Hf O Hf O O Hf O Hf O O O O O Hf Hf Hf O O Hf O O O Hf O Hf O Hf O O O O Hf Hf Hf Hf O Hf O O O Hf O O O O O Hf O Hf O O O O Hf O O O O Hf O O O O O Hf O O Li O O Ba Li Ba O Ba O Ba O Li Li O", "tags": "00010110100001111010110111100011010001011100000110011110100001100101011122221121112222111111222122112222111122111222211221212211111221112122221111111111111111", "positions_angstrom": [[9.705, 2.914, 5.118], [5.353, 4.503, 6.529], [2.316, 9.972, 5.643], [5.819, 3.823, 10.472], [0.91, 6.389, 7.459], [9.019, 8.755, 13.884], [6.142, 0.198, 11.212], [0.956, 6.766, 5.86], [2.455, 7.487, 11.227], [6.154, 0.969, 7.725], [7.594, 1.298, 5.557], [10.492, 2.656, 8.269], [0.578, 3.699, 7.173], [8.216, 8.442, 10.103], [4.628, 2.726, 10.668], [1.691, 7.369, 9.814], [2.042, 10.256, 10.262], [9.18, 1.547, 5.895], [5.448, 10.131, 9.871], [6.654, 5.392, 6.15], [2.574, 5.973, 11.844], [4.453, 8.898, 12.523], [1.204, 1.643, 8.647], [3.466, 10.21, 12.577], [0.64, 4.37, 11.458], [5.423, 1.636, 11.636], [8.536, 4.029, 11.714], [7.882, 5.614, 7.155], [3.874, 9.891, 6.18], [2.011, 6.292, 8.645], [1.62, 8.522, 12.171], [6.644, 6.242, 9.92], [5.508, 2.968, 6.012], [2.219, 4.876, 9.41], [10.183, 0.298, 5.546], [0.75, 9.684, 6.109], [4.953, 0.424, 5.477], [8.083, 6.968, 9.49], [9.308, 1.839, 7.494], [2.178, 4.609, 11.028], [10.009, 10.373, 9.93], [3.302, 3.43, 11.328], [0.666, 5.363, 5.037], [6.073, 1.426, 6.159], [3.725, 6.947, 6.342], [9.153, 5.271, 6.311], [5.13, 4.514, 8.15], [9.306, 5.995, 10.057], [9.647, 4.471, 10.701], [10.303, 4.247, 5.852], [4.221, 5.457, 5.885], [9.866, 3.41, 9.505], [0.911, 0.083, 9.126], [8.972, 6.437, 18.026], [6.304, 4.782, 9.262], [3.804, 10.355, 7.744], [1.082, 0.76, 12.65], [2.442, 7.147, 5.406], [4.506, 8.368, 6.105], [0.769, 9.697, 7.742], [0.193, 8.203, 5.643], [8.852, 9.748, 10.863], [7.709, 0.44, 10.969], [7.91, 7.113, 7.806], [4.909, 0.551, 8.694], [3.98, 8.034, 11.216], [7.689, 4.542, 8.377], [4.265, 1.91, 9.335], [3.37, 6.848, 7.938], [5.914, 9.565, 12.311], [9.24, 9.995, 14.933], [1.933, 10.177, 11.926], [0.574, 6.422, 22.295], [0.565, 2.42, 20.727], [0.573, 4.945, 20.911], [4.072, 1.168, 22.308], [7.42, 8.797, 16.938], [5.805, 10.32, 17.272], [2.323, 5.272, 22.728], [0.565, 1.944, 18.579], [7.496, 3.848, 17.228], [0.274, 8.622, 16.824], [5.821, 3.831, 21.201], [5.824, 0.02, 22.734], [0.57, 1.165, 22.307], [7.57, 10.199, 20.913], [9.936, 7.454, 14.049], [2.309, 3.662, 19.039], [9.26, 4.228, 15.286], [9.465, 3.668, 19.041], [5.65, 4.912, 17.356], [4.025, 2.125, 18.618], [7.572, 6.421, 22.298], [4.068, 7.669, 20.72], [0.572, 10.2, 20.906], [7.552, 2.259, 18.593], [2.32, 2.462, 22.682], [7.567, 2.422, 20.722], [9.274, 8.862, 19.01], [9.324, 10.162, 16.962], [5.824, 7.711, 22.675], [7.571, 1.17, 22.306], [4.073, 10.196, 20.919], [2.322, 3.83, 21.206], [5.856, 1.155, 18.864], [4.436, 7.968, 13.828], [0.891, 5.842, 17.629], [4.194, 3.439, 16.939], [5.821, 9.083, 21.203], [9.321, 9.086, 21.192], [9.464, 4.657, 17.149], [2.389, 4.483, 16.954], [7.493, 8.159, 14.008], [4.072, 6.416, 22.303], [2.315, 7.714, 22.673], [9.314, 2.466, 22.684], [7.567, 7.671, 20.713], [0.398, 7.647, 18.445], [4.056, 0.786, 17.061], [9.323, 5.276, 22.725], [4.071, 4.945, 20.912], [3.705, 5.96, 17.497], [9.322, 7.717, 22.663], [4.178, 7.607, 18.551], [4.068, 2.418, 20.722], [2.32, 9.082, 21.198], [5.96, 6.388, 18.691], [0.613, 3.344, 17.075], [2.301, 8.418, 18.887], [5.798, 8.949, 19.072], [7.526, 7.68, 18.603], [9.323, 0.022, 22.723], [5.822, 5.27, 22.726], [6.176, 6.185, 15.879], [4.599, 8.522, 16.862], [5.936, 8.17, 15.231], [2.317, 0.02, 22.726], [5.736, 3.649, 19.086], [7.571, 4.949, 20.91], [0.574, 7.671, 20.709], [5.819, 2.462, 22.677], [9.32, 3.833, 21.207], [9.244, 1.046, 18.733], [7.542, 1.056, 16.89], [7.644, 2.843, 15.506], [0.491, 0.765, 16.86], [9.238, 9.36, 12.353], [0.412, 2.368, 14.498], [7.244, 2.822, 12.327], [1.707, 7.156, 14.745], [6.62, 3.103, 14.036], [4.629, 1.885, 14.501], [2.301, 1.057, 18.936], [7.754, 5.493, 13.702], [5.782, 10.169, 15.246], [2.305, 10.364, 17.464], [0.736, 4.697, 19.132], [2.145, 4.537, 15.063]]}, "run_times": ["melt and quench of 2 cells with the learned potential PET-MAD, 64 runs (158 atoms): 1,966 to 4,964 s each on 4 vCPUs (AMD EPYC, Intel Xeon).", "r²SCAN relaxation, 126 runs (158 atoms): 101 to 1,729 s each on 16 vCPUs (AMD EPYC, Intel Xeon).", "HSE06 single point, 4 runs (158 atoms): 410 to 620 s each on 16 vCPUs (AMD EPYC)."]}